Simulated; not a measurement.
{"step": "cyclo[C(C(CH)(CH3))CHCHC(CH2)CHCH]* → cyclo[C(C(C)(CH3))CHCHC(CH2)CHCH]* + H*", "face": "Ru(10-11)", "about": "Part of a network of reactions for the thermal atomic layer deposition of Ru on itself. The slab was cut from the crystal at rev-vdW-DF2's lattice (a = 2.711, c = 4.276 Å), and is 6.5 Å thick, with its lowest 50% of atoms held. In rev-vdW-DF2 its surface energy is 10% above that of the lowest face that was tried, (0001). In rev-vdW-DF2's tests of this slab with Cl, CO and an adatom, a finer k-mesh than the energies' moved an energy of adsorption by up to 0.02 eV (1.0%), a wider cell (where the site was the same) by 0.008 eV (0.4%), and more held layers by 0.09 eV (4.8%), where the percentages are of those energies' mean size.", "method": "Plane-wave PAW DFT in our DFT code. rev-vdW-DF2 made the structures and vibrations, from starts that learned potentials proposed, and r²SCAN+rVV10, optB88-vdW and RPBE are single points on those structures. optB88-vdW is close kin to rev-vdW-DF2, so their agreement shows little, and RPBE has no dispersion, so it binds large fragments too weakly. A star marks what is adsorbed. Each fragment is alone in its cell on a clean face, where a film that grows is crowded and rough. Energies are electronic, with no zero-point energy unless they say so. The slab is Ru96, with its lowest 48 atoms held, in a cell of 1.59 nm² by 25 Å, with a dipole correction. Its k-mesh is 2×2 shifted for structures and 2×2 shifted for energies, which are extrapolated from a Gaussian smearing of 0.2 eV. Each energy had a search for lower electronic states. rev-vdW-DF2's also tested for a magnet, and the other methods have spin only where it found one. Wavenumbers are with the slab held still, so by the reduced mass the stretch of a bond to one of its atoms is too low, by up to about half where that atom is much the lighter. Reactants and products are each at their lowest found, and apart, from runs that aren't among those timed here. Atoms count as bonded within 1.22 times the sum of their covalent radii plus 0.1 Å, and hollows of different stacking aren't told apart.", "search": "The learned potential PET-MAD began 18 scans and 40 guesses with the bonds half made, and refined the lowest, which it also tried at 24 other places. Another learned potential climbed from 32 copies of the lowest tops. DFT tried 2 of the lowest paths, and a lower one may exist. Moves between sites and conformers are taken to be faster than the step. One calculator jumped between all these structures, which is the likely cause of any warning on its trajectory's energy.", "known_errors": ["Against 15 barriers of small molecules on Ru, Rh, Ir and NiAl, derived from measurements (three are those of functionals that match molecular beams, one of them RPBE), the mean absolute error was 0.41 eV (46% of the mean size) in rev-vdW-DF2, 0.50 (55%) in r²SCAN+rVV10, 0.35 (39%) in optB88-vdW and 0.16 (18%) in RPBE. On average rev-vdW-DF2 put the 7 from the gas 0.56 eV (77%) too low, the 5 splittings on the surface 0.29 eV (31%) too low and the 3 recombinations 0.28 eV (22%) too high. In rev-vdW-DF2, 29 differences between them of over 0.2 eV (0.87 on average) were 58% off, and 86% had the right sign. So rev-vdW-DF2 missed our pass mark (0.2 eV and 25%, with differences under 50% off and 85% right in sign). RPBE met it. Trends between faces are barely tested. No measured case had a halogen, a precursor or a large ligand, or was on Mo or a silicide.", "A random 162 steps were searched again on PET-MAD alone, about three times as hard and from another seed. In rev-vdW-DF2 its top was over 0.1 eV lower (about 14% of a typical barrier) in 24, and that much higher in 11. Only 10 of the lower ones were converged saddles that lead to the products, and those were at most 0.5 eV lower.", "As a test of the program alone, VASP made r²SCAN+rVV10 single points on the same structures for 1099 steps of smaller fragments without spin. Its barriers differed from our DFT code's by a mean 0.004 eV (0.6% of their mean size), and by at most 0.03."], "outcome": "The top is a saddle that was converged on DFT's forces, with a negative curvature along its mode. DFT relaxations from its two sides gave the structures before and after it. Those could stop at 0.05 eV/Å, so either may be a shelf and no true minimum.", "top_above_the_reactants_eV": {"rev-vdW-DF2": 0.42, "r²SCAN+rVV10": 0.38, "optB88-vdW": 0.46, "RPBE": 0.49, "range": "0.11 eV, 25% of their mean size (0.08 eV without RPBE)"}, "reaction_energy_eV": {"rev-vdW-DF2": -0.33, "r²SCAN+rVV10": -0.4, "optB88-vdW": -0.25, "RPBE": -0.25, "range": "0.15 eV, 49% of their mean size (0.15 eV without RPBE)", "signs": "agree"}, "rates": {"about": "By transition-state theory, at kT/h over the highest in free energy of the top and the two sides, with no tunnelling, diffusion or count of equivalent paths. Where two fragments meet, a constant is per site, and is to be multiplied by both coverages. The adsorbate's atoms vibrate harmonically on a rigid slab, with imaginary modes and those under 50 cm⁻¹ raised to that, which understates the entropy of what is loosely bound.", "°C": [200, 300, 400], "forward": {"rev-vdW-DF2_zero_point_change_to_the_top_eV": -0.1, "rev-vdW-DF2_prefactor_over_the_top_at_300_°C_per_s": "4.6e+12", "log10_rate_constant_per_s": {"rev-vdW-DF2": [9.2, 9.8, 10.3], "r²SCAN+rVV10": [9.6, 10.2, 10.6], "optB88-vdW": [8.7, 9.4, 10.0], "RPBE": [8.4, 9.2, 9.7], "range": [1.2, 1.0, 0.9], "range_without_RPBE": [0.9, 0.8, 0.6]}}, "backward": {"rev-vdW-DF2_zero_point_change_to_the_top_eV": -0.01, "rev-vdW-DF2_prefactor_over_the_top_at_300_°C_per_s": "7.8e+12", "log10_rate_constant_per_s": {"rev-vdW-DF2": [5.0, 6.4, 7.4], "r²SCAN+rVV10": [4.5, 6.0, 7.1], "optB88-vdW": [5.3, 6.7, 7.7], "RPBE": [5.0, 6.4, 7.4], "range": [0.8, 0.7, 0.6], "range_without_RPBE": [0.8, 0.7, 0.6]}}}, "in_rev-vdW-DF2": {"apart": {"cyclo[C(C(CH)(CH3))CHCHC(CH2)CHCH]*": "C to 3 Ru; C to 1 Ru (×8)", "cyclo[C(C(C)(CH3))CHCHC(CH2)CHCH]*": "C to 4 Ru; C to 1 Ru (×8)", "H*": "H to 3 Ru"}, "along_the_path": {"before": {"eV_against_the_top_on_the_structures_mesh": -0.21, "parting_C1–H2_Å": 1.19, "bonded": "C to 3 Ru; H to 1 Ru; C to 1 Ru (×7); C to 2 Ru"}, "top": {"eV_against_the_top_on_the_structures_mesh": 0.0, "parting_C1–H2_Å": 1.59, "bonded": "C to 3 Ru; H to 1 Ru; C to 1 Ru (×7); C to 2 Ru"}, "after": {"eV_against_the_top_on_the_structures_mesh": -0.6, "parting_C1–H2_Å": 3.16, "bonded": "C to 3 Ru; H to 2 Ru; C to 1 Ru (×7); C to 2 Ru"}}, "at_the_top": {"bonds_to_the_slab_Å": {"C1–Ru(s)": [2.02, 2.04, 2.13], "H2–Ru(s)": [1.69], "C3–Ru(s)": [2.29], "C8–Ru(s)": [2.32], "C9–Ru(s)": [2.17], "C11–Ru(s)": [2.31], "C13–Ru(s)": [2.17], "C14–Ru(s)": [2.31, 2.46], "C17–Ru(s)": [2.21], "C19–Ru(s)": [2.18]}, "own_bonds_Å": {"C1–C3": 1.42, "C3–C4": 1.51, "C3–C8": 1.48, "C8–C9": 1.44, "C9–C11": 1.43, "C11–C13": 1.46, "C13–C14": 1.45, "C13–C17": 1.47, "C8–C19": 1.47, "C17–C19": 1.43}, "bader_charge_e": -0.98, "bader_charges_e": {"C1": -0.44, "C3": -0.05, "C4": 0.03, "C8": -0.06, "C9": -0.1, "C11": -0.12, "C13": -0.08, "C14": -0.21, "C17": -0.11, "C19": -0.1}, "work_function_eV": {"clean": 5.2, "with_it": 4.42}, "d_band_centre_of_the_bonded_atoms_when_clean_eV": -1.38, "largest_move_of_a_slab_atom_Å": 0.17, "wavenumbers_cm-1": "796i 110 119 128 192 203 243 300 302 313 333 360 406 409 443 474 490 537 566 570 586 623 670 701 746 761 781 817 844 890 931 944 958 998 1019 1061 1101 1187 1221 1232 1275 1318 1345 1349 1358 1381 1391 1418 1423 1439 1766 2908 2922 2975 2984 3002 3038 3055 3067 3075", "structure_Å": "C1 0.00 0.00 1.20; H2 1.11 -0.98 1.77; C3 0.01 1.19 1.97; C4 1.09 1.53 2.97; H5 2.02 0.98 2.73; H6 1.33 2.60 2.97; H7 0.77 1.25 3.99; C8 -1.28 1.93 2.05; C9 -1.32 3.35 2.29; H10 -0.45 3.90 2.64; C11 -2.55 4.03 2.02; H12 -2.59 5.11 2.21; C13 -3.82 3.32 1.91; C14 -5.08 4.04 1.84; H15 -5.06 5.07 2.23; H16 -5.95 3.47 2.17; C17 -3.79 1.86 2.10; H18 -4.67 1.39 2.55; C19 -2.53 1.18 2.13; H20 -2.48 0.18 2.56; Ru(s) 0.49 1.50 -0.24; Ru(s) -1.26 -0.63 -0.24; Ru(s) 1.37 -1.04 0.10; Ru(s) -1.50 3.22 0.13; Ru(s) -4.17 3.55 -0.23; Ru(s) -6.20 5.28 0.04; Ru(s) -3.34 1.01 0.11"}}, "notes": ["Whatever has over nine atoms other than H is in a wider cell than the rest. Each energy is taken against its own cell's clean slab."], "run_times": ["a search for a fragment's poses with the learned potential PET-MAD (116 atoms): 1,068 s on 16 vCPUs (AMD EPYC).", "a search for a step's saddles with the learned potential PET-MAD (116 atoms): 1,243 s on 16 vCPUs (Intel Xeon).", "rev-vdW-DF2 search for a saddle and its ends in our DFT code, with the learned potential PET-MAD choosing the steps (116 atoms): 1,187 s on 16 vCPUs (AMD EPYC).", "rev-vdW-DF2 relaxation of a slab in our DFT code (96 atoms): 107 s on 16 vCPUs (Intel Xeon).", "rev-vdW-DF2 single point on a slab in our DFT code, with a search for lower electronic states, 3 runs (96 to 116 atoms): 45 to 967 s each on 16 vCPUs (AMD EPYC, Intel Xeon).", "r²SCAN+rVV10 single point on a slab in our DFT code, with a search for lower electronic states, 2 runs (96 to 116 atoms): 416 to 422 s each on 16 vCPUs (Intel Xeon).", "optB88-vdW single point on a slab in our DFT code, with a search for lower electronic states, 2 runs (96 to 116 atoms): 58 to 78 s each on 16 vCPUs (AMD EPYC).", "RPBE single point on a slab in our DFT code, with a search for lower electronic states, 2 runs (96 to 116 atoms): 39 to 47 s each on 16 vCPUs (AMD EPYC).", "searches for saddles and their ends with a learned potential, and not DFT (116 atoms): 22 s on one shared H100.", "rev-vdW-DF2 force constants of an adsorbate by finite differences in our DFT code, 4 runs (116 atoms): 1,057 to 2,512 s each on 16 vCPUs (Intel Xeon)."]}